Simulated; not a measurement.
{"fragment": "Mo(PhEt)2", "formula": "MoC16H20", "covered_by": "H*, 8 in the cell, or 4.6 a nm²", "abbreviations": {"PhEt": "ethylbenzene, C8H10"}, "face": "Mo(110)", "about": "Part of a network of reactions for the thermal atomic layer deposition of Mo on itself. The slab was cut from the crystal at rev-vdW-DF2's lattice (a = 3.149 Å), and is 6.7 Å thick, with its lowest 50% of atoms held. In rev-vdW-DF2's tests of this slab with Cl, CO and an adatom, a finer k-mesh than the energies' moved an energy of adsorption by up to 0.03 eV (1.5%), a wider cell (where the site was the same) by 0.02 eV (0.8%), and more held layers by 0.02 eV (0.9%), where the percentages are of those energies' mean size. ", "method": "Plane-wave PAW DFT in our DFT code. rev-vdW-DF2 made the structures and vibrations, from starts that learned potentials proposed, and r²SCAN+rVV10, optB88-vdW and RPBE are single points on those structures. optB88-vdW is close kin to rev-vdW-DF2, so their agreement shows little. RPBE has no dispersion, so it binds large fragments too weakly, to the slab and to each other. A star marks what is adsorbed. Energies are electronic, with no zero-point energy unless they say so. PET-MAD ran with D3 dispersion. The slab is Mo100, with its lowest 50 atoms held, in a cell of 1.75 nm² by 27.5 Å, with a dipole correction. Its k-mesh is 2×2 shifted for structures and 3×3 for energies, which are extrapolated from a Gaussian smearing of 0.2 eV. Each energy had a search for lower electronic states. rev-vdW-DF2's also tested for a magnet, and the other methods have spin only where it found one. In a bond or a structure the slab's atoms are marked (s) and the layer's (l), and z is from the slab's highest atom under the layer alone. Atoms count as bonded within 1.22 times the sum of their covalent radii plus 0.1 Å, and hollows of different stacking aren't told apart. Wavenumbers are with the slab held still, so by the reduced mass the stretch of a bond to one of its atoms is too low, by up to about half where that atom is much the lighter. The layer is held still too, so the stretch of a heavy atom's bond to one of its light atoms can be several times too low. The layer's copies are spectators, and whatever the equation names is added to them. Every structure has that same count, which stay whole on the slab but are arranged anew, and its energy is taken against the layer alone, as its own search arranged it, which needn't be the lowest way. What is added can squeeze the spectators into the rest of a small cell, which can cost more than on a wide face at this coverage. Only a metal atom that is added, bare or in a complex, may bond to spectators, and not if one of its ligands is their like. Any other bond to one counts as another species, and so as another step. Whether such a layer would form, or last at a process's temperature, isn't tested here.", "the_layer_alone_in_rev-vdW-DF2": {"copies_by_their_bonds": {"H to 3 Mo": 8}}, "known_errors": ["Against 9 binding energies of H, O and small molecules on Ru, Rh and Ir, derived from measurements, the mean absolute error was 0.33 eV (29% of the mean size) in rev-vdW-DF2, 0.49 (43%) in r²SCAN+rVV10, 0.33 (29%) in optB88-vdW and 0.29 (25%) in RPBE. In rev-vdW-DF2, all of them were too strong. RPBE's error is mostly that of NH₃ and two alkanes, which it binds too weakly or not at all. In rev-vdW-DF2, 7 differences between them of over 0.2 eV (0.61 on average) were 25% off, and 100% had the right sign. So rev-vdW-DF2 missed our pass mark (0.2 eV and 25%, with differences under 50% off and 85% right in sign). Trends between faces are barely tested. No measured case had a halogen, a precursor or a large ligand, or was on Mo or a compound.", "In all 26 whole reactions that were checked against tabulated enthalpies (of metal halides, carbonyls and RuO₄), all four methods put the way from the gaseous precursor to the film too far uphill, by a mean 1.6 to 1.9 eV a molecule (47% to 57% of the mean size). Their spread doesn't show this error, and how it's shared among the steps is unknown.", "That check is of clean faces. Among spectators only two values were checked, water's binding among O on Ru and CO's barrier to burning among O on Rh (with 0.44 of a layer, against the measured 0.5), and the mean absolute error was 0.18 eV (20% of the mean size) in rev-vdW-DF2, 0.33 (37%) in r²SCAN+rVV10, 0.18 (21%) in optB88-vdW and 0.27 (30%) in RPBE. These are too few for a pass.", "A lower arrangement may exist. A fragment that is no step's reactant has seldom had such a start.", "Of 161 random states and tops on covered faces, a search twice as long from another seed found one lower by over 0.1 eV for 29 (18%), by 1.12 eV at most, and only a higher one for 25. It found one for 1 of the 2 that had none.", "In 14 random cases with no spin in the narrower cells, VASP's r²SCAN+rVV10 gave the saddles' heights over their two ends within 0.008 eV of this program's on average (1.0% of their mean size), and 0.04 eV at worst."], "search": "The learned potential PET-MAD relaxed 56 starts, and then 32 changes to the lowest. The starts brought the free molecule down onto the layer or into a hole in it, or took its poses from the clean face, so a lower form may lie behind a barrier. One more had DFT's state on the clean face, held while the spectators settled. Another learned potential relaxed the lowest again. DFT relaxed 6 of the proposed structures.", "reaction": "Mo(PhEt)2(g) → Mo(PhEt)2*", "its_energy_eV": {"covered": {"rev-vdW-DF2": -2.1, "r²SCAN+rVV10": -2.41, "optB88-vdW": -2.01, "RPBE": 0.33, "range": "2.74 eV, 160% of their mean size (0.40 eV without RPBE)", "signs": "differ, but only by RPBE's"}, "clean": {"rev-vdW-DF2": -2.2, "r²SCAN+rVV10": -2.51, "optB88-vdW": -2.11, "RPBE": 0.21}}, "rise_from_the_clean_face_eV": {"rev-vdW-DF2": 0.09, "r²SCAN+rVV10": 0.1, "optB88-vdW": 0.1, "RPBE": 0.11, "range": "0.02 eV, of values near zero (0.01 eV without RPBE)", "signs": "agree"}, "in_rev-vdW-DF2": {"bonded": "C to 1 Mo (×3); C to 3 Mo; C to 2 Mo", "bonded_on_the_clean_face": "C to 1 Mo (×3); C to 3 Mo; C to 2 Mo", "bonds_to_the_slab_Å": {"C10–Mo(s)": [2.31], "C12–Mo(s)": [2.43, 2.5, 2.58], "C14–Mo(s)": [2.24], "C16–Mo(s)": [2.55, 2.62], "C18–Mo(s)": [2.37]}, "own_bonds_Å": {"C2–C6": 1.52, "Mo1–C9": 2.25, "C6–C9": 1.51, "Mo1–C10": 2.31, "C9–C10": 1.45, "Mo1–C12": 2.5, "C10–C12": 1.5, "Mo1–C14": 2.18, "C12–C14": 1.5, "Mo1–C16": 2.35, "C14–C16": 1.47, "Mo1–C18": 2.32, "C9–C18": 1.46, "C16–C18": 1.48, "C20–C24": 1.53, "Mo1–C27": 2.3, "C24–C27": 1.51, "Mo1–C28": 2.24, "C27–C28": 1.43, "Mo1–C30": 2.28, "C28–C30": 1.44, "Mo1–C32": 2.31, "C30–C32": 1.41, "Mo1–C34": 2.22, "C32–C34": 1.43, "Mo1–C36": 2.27, "C27–C36": 1.41, "C34–C36": 1.44}, "bader_charge_e": -0.65, "bader_charges_e": {"Mo1": 1.12, "C2": 0.03, "C6": 0.06, "C9": -0.14, "C10": -0.31, "C12": -0.33, "C14": -0.35, "C16": -0.25, "C18": -0.27, "C20": 0.03, "C24": 0.06, "C27": -0.08, "C28": -0.16, "C30": -0.12, "C32": -0.1, "C34": -0.14, "C36": -0.13}, "work_function_eV": {"the_layer_alone": 4.85, "with_it": 3.76}, "wavenumbers_cm-1": "33 40 48 60 70 91 96 105 114 137 167 186 201 231 239 249 256 267 296 332 347 359 361 374 399 422 437 452 490 496 531 534 543 605 608 640 682 687 702 730 748 762 784 802 822 827 842 851 871 886 913 950 956 975 988 991 1002 1007 1021 1047 1054 1061 1067 1111 1119 1127 1161 1179 1189 1212 1246 1254 1263 1286 1299 1319 1336 1354 1359 1366 1376 1383 1389 1418 1425 1433 1439 1440 1447 1456 1477 2574 2679 2911 2918 2936 2942 2942 2970 2987 2987 3003 3018 3019 3051 3074 3079 3082 3084 3092 3101", "to_the_nearest_spectators_Å": ["H22–H(l) 3.48", "H7–H(l) 3.61", "H3–H(l) 3.70"], "structure_Å": "Mo1 0.00 0.00 4.04; C2 3.92 0.35 3.66; H3 4.26 -0.44 2.96; H4 3.50 -0.13 4.55; H5 4.82 0.92 3.95; C6 2.91 1.28 3.00; H7 3.43 1.76 2.12; H8 2.68 2.14 3.65; C9 1.60 0.65 2.59; C10 0.45 1.49 2.33; H11 0.46 2.53 2.66; C12 -0.85 0.89 1.86; H13 -1.74 1.52 2.12; C14 -1.05 -0.55 2.21; H15 -2.06 -0.98 2.34; C16 0.14 -1.40 2.15; H17 0.04 -2.47 2.39; C18 1.46 -0.79 2.41; H19 2.27 -1.45 2.73; C20 -2.86 -2.82 4.61; H21 -2.45 -3.55 5.33; H22 -3.86 -3.17 4.33; H23 -2.23 -2.87 3.71; C24 -2.92 -1.41 5.19; H25 -3.46 -0.75 4.50; H26 -3.52 -1.42 6.12; C27 -1.59 -0.76 5.52; C28 -1.51 0.67 5.54; H29 -2.41 1.26 5.35; C30 -0.28 1.33 5.86; H31 -0.25 2.42 5.90; C32 0.89 0.58 6.09; H33 1.83 1.08 6.28; C34 0.85 -0.84 5.91; H35 1.76 -1.43 6.02; C36 -0.40 -1.51 5.69; H37 -0.42 -2.59 5.60; Mo(s) 0.67 1.69 0.04; Mo(s) -1.11 -0.87 -0.01; Mo(s) -2.08 1.74 -0.05; Mo(s) 1.64 -0.92 0.05; H(l) -4.39 -4.35 1.10; H(l) 6.49 3.37 1.09; H(l) 6.67 -2.54 1.11"}, "run_times": ["a search for a fragment's layers with the learned potential PET-MAD (142 atoms): 2,122 s on 16 vCPUs (AMD EPYC).", "anneals by molecular dynamics, and relaxations with a learned potential, and not DFT (108 atoms): 107 s on one shared H100.", "relaxations with a learned potential, and not DFT, 2 runs (108 to 145 atoms): 2 to 3 s each on one shared H100.", "rev-vdW-DF2 relaxation of a slab in our DFT code, 10 runs (108 to 145 atoms): 71 to 7,061 s each on 16 vCPUs (AMD EPYC, Intel Xeon).", "rev-vdW-DF2 single point on a slab in our DFT code, with a search for lower electronic states, 2 runs (108 atoms): 67 to 314 s each on 16 vCPUs (AMD EPYC).", "a search for a fragment's poses with the learned potential PET-MAD (137 atoms): 719 s on 16 vCPUs (AMD EPYC).", "a search for a fragment's poses among spectators with the learned potential PET-MAD, 2 runs (145 atoms): 473 to 495 s each on 16 vCPUs (AMD EPYC, Intel Xeon).", "a search for spectators' places around a held fragment with the learned potential PET-MAD (145 atoms): 231 s on 16 vCPUs (Intel Xeon).", "a run of our DFT code that needed more memory, 2 runs (108 to 145 atoms): 304 to 527 s each on 16 vCPUs (AMD EPYC).", "rev-vdW-DF2 single point on a slab in our DFT code, with a search for lower electronic states, 2 runs (108 to 145 atoms): 233 to 417 s each on 32 vCPUs (AMD EPYC).", "r²SCAN+rVV10 single point on a slab in our DFT code, with a search for lower electronic states, 2 runs (108 to 145 atoms): 252 to 372 s each on 16 vCPUs (AMD EPYC).", "optB88-vdW single point on a slab in our DFT code, with a search for lower electronic states, 2 runs (108 to 145 atoms): 94 to 137 s each on 16 vCPUs (AMD EPYC).", "RPBE single point on a slab in our DFT code, with a search for lower electronic states, 2 runs (108 to 145 atoms): 73 to 110 s each on 16 vCPUs (AMD EPYC).", "rev-vdW-DF2 force constants of an adsorbate by finite differences in our DFT code, 7 runs (145 atoms): 1,376 to 2,992 s each on 16 vCPUs (AMD EPYC, Intel Xeon)."]}